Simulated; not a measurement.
{"formula": "Zn3N2", "space_group": "Ia-3", "property": "vacancy", "of": {"defect": "N vacancy", "charge": 0}, "method": {"name": "r²SCAN supercell, relaxed in a fixed cell", "program": "our DFT code", "known_error": "In 25 pure metals the vacancy's energy was 0.3 eV from the measured one on average and up to 1.1 eV off, and five vacancies other than O's in compounds with a gap were 0.2 to 1.1 eV too low; no alloy or metallic compound was checked, and of magnetic compounds only two oxides, whose O vacancies were 0.3 and 0.9 eV too high."}, "notes": ["Only the neutral defect was calculated, though in a crystal with a gap a charged one may cost less.", "An element's sites are numbered in the order in which the structure lists them."], "caution": "The crystal's structure or ground state is in some doubt; see the notes after the results.", "structure": {"cell": {"a": 9.716}, "sites": [["Zn", "48e", 0.0997, 0.1484, 0.6234], ["N", "8a", 0, 0, 0], ["N", "24d", 0.2706, 0, 0.25]], "relaxed_in": "r²SCAN", "starting_structure": "a calculated one from the Materials Project"}, "values": {"formation_energy_with_its_atom_put_in_its_element_eV": null, "element_as": null, "change_of_net_moment_muB": null}, "ground_state": {"method": "r²SCAN", "program": "our DFT code", "energy_above_hull_meV_per_atom": 0, "magnetic_order": "none"}, "notes_on_the_results": {"notes": ["Its energy isn't settled. The electrons or holes that it frees crowd the bands of so small a supercell, which can make its energy far too high. In a supercell of 80 atoms that repeats every 9.7 Å, the calculation gave 0.63 eV for the vacancy on N1, against N₂ molecules. That is after 1.16 eV was taken off, by an estimate, for electrons or holes that crowd the bands. A lone vacancy's energy in this crystal may be very different, so nothing here counts as a value. A learned potential (PET-OMat) gave DFT its first guess.", "The remaining notes are on the crystal's structure and ground state.", "Only estimates put some other structures of this formula higher, so one may still be lower. They rest partly on a stored DFT result in ABINIT's r²SCAN, shifted by a fit to the scale of our DFT code's r²SCAN, and partly on a structure that a learned potential relaxed, and DFT didn't.", "In r²SCAN, a gap as narrow as this crystal's is often half the real one, or less."]}, "run_times": {"this_property": ["The learned potential PET-OMat, relaxations of a supercell with a vacancy (79 atoms, 2 defect positions): 45 s on 16 vCPUs (Intel Xeon).", "Our DFT code, r²SCAN relaxation in a fixed cell, 3 runs (3×3×3 k-mesh): from 25 s (79 atoms, 4 steps) to 88 s (79 atoms, 5 steps) on 16 vCPUs (AMD EPYC), summing to 2.3 min.", "Our DFT code, r²SCAN single point, 9 runs: from 10 s (40 atoms, 108 k-points) to 1.7 min (79 atoms, 3×3×3 k-mesh, spin-polarised) on 16 vCPUs (AMD EPYC), summing to 8.1 min.", "Our DFT code, r²SCAN single point (40 atoms, 54 k-points): 18 s on 4 vCPUs (AMD EPYC).", "Together these used 3.0 vCPU-hours.", "Its runs, timed or not, include those on the perfect crystal, but not any shared ones behind its element's energy."]}}